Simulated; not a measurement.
{"formula": "CoNb2O6", "space_group": "C2/m", "property": "Bader charges", "method": {"name": "r²SCAN+U (U = 2.3 eV on Co), with Bader's analysis of the density", "program": "our DFT code", "known_error": "In our tests on over 100 crystals, our DFT code's and VASP's mean charges of an element differed by 0.01 e in the median, and by about 0.3 e at most, in perchlorates, where our DFT code's match a calculation with all the electrons."}, "notes": ["Sites are numbered by element in the order of the structure's list, and are given only where an element's atoms differ by 0.05 e or more.", "A Bader charge is not an oxidation state: in a salt it's usually smaller, and in an alloy it also counts how the atoms share the space.", "Our own script averages the atoms' charges, and gives any maximum of the density on a bond between two like atoms of a non-metal or metalloid to those atoms.", "The remaining notes are on the crystal's structure and ground state.", "In our tests on oxides, the gap in r²SCAN with a U missed measured ones by 0.5 eV on average, and was about as often too wide as too narrow.", "r²SCAN+U can choose the wrong magnetic order, or give one to a crystal that really has none."], "structure": {"cell": {"a": 9.842, "b": 3.75, "c": 6.615, "beta": 115.06}, "sites": [["Co", "2a", 0, 0, 0], ["Nb", "4i", 0.1838, 0, 0.6492], ["O", "4i", 0.0166, 0, 0.71], ["O", "4i", 0.3034, 0, 0.4316], ["O", "4i", 0.3492, 0, 0.9092]], "relaxed_in": "r²SCAN+U (U = 2.3 eV on Co)", "starting_structure": "a calculated one from the Alexandria database"}, "values": {"mean_charges_e": {"Co": 1.48, "Nb": 2.82, "O": -1.19}, "charges_of_unlike_sites_e": {"O1": -1.19, "O2": -1.25, "O3": -1.12}, "mean_basin_volumes_Å3": {"Co": 10.3, "Nb": 9.5, "O": 13.6}}, "ground_state": {"method": "r²SCAN+U", "program": "our DFT code", "energy_above_hull_meV_per_atom": 63, "magnetic_order": "antiferromagnetic"}, "notes_on_the_results": {"notes": ["The remaining notes are on the crystal's structure and ground state.", "The crystal lies 63 meV per atom above another structure of this formula, a measured one (COD 8103680) in space group Pbcn."]}, "run_times": {"this_property": ["Our DFT code, r²SCAN+U single point with Bader charges (18 atoms, 200 k-points, spin-polarised): 26 s on 16 vCPUs (Intel Xeon)."]}}